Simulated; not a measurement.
{"formula": "HgCd2Te3", "space_group": "Cmc2_1", "property": "Seebeck coefficient against doping and temperature", "of": {"carriers": "electrons"}, "method": {"name": "Boltzmann equation at a constant relaxation time, on r²SCAN's bands with spin–orbit coupling and without rVV10", "program": "The DFT code and BoltzTraP2 26.3.1", "known_error": "In our tests on 18 doped crystals with gaps under 1 eV in r²SCAN, it missed 76 measured coefficients by 24 μV/K in the median, and nine in ten by under 100."}, "notes": ["BoltzTraP2 interpolated the bands from 94 k-points that symmetry leaves distinct, and misses further points near the edges by about 1 meV.", "Each mass is that of one parabolic band with as many electrons and the same conductivity or Seebeck coefficient. Those are of the electrons alone, and count the undoped crystal's own among them.", "The values without an axis are for grains of all orientations side by side.", "While one sign of carrier conducts, the coefficient depends on how the relaxation time changes with energy, and not on its length. The second set of values has scattering in proportion to the density of states, which in doped crystals missed measurements by more, nearly always falling short, and sometimes had the wrong sign.", "The highest power factor is sought among the dopings of 10¹⁷ to 10²¹ per cm³ that give the coefficient the carriers' own sign, and leave the Fermi level within 0.5 eV of the gap.", "Doping only moves the Fermi level in the static crystal's bands, which is crude at 10²¹ per cm³. Phonon drag and polarons are left out, and whether the crystal can be so doped or so heated isn't calculated.", "The remaining notes are on the crystal's structure and ground state.", "The ground state's two gaps alone don't show whether spin–orbit coupling has inverted the bands.", "Without spin–orbit coupling, a narrow gap in r²SCAN+rVV10 of a compound of Sb, Te, Hg or Tl can be too wide as well as too narrow.", "With spin–orbit coupling a gap in r²SCAN+rVV10 is usually too narrow, unless the bands are inverted, so it needn't be nearer the real one than the gap without."], "caution": "Some of these results are doubtful; see the notes after them.", "structure": {"cell": {"a": 13.802, "b": 7.971, "c": 7.563}, "sites": [["Hg", "4a", 0, 0.1668, 0], ["Cd", "8b", 0.1669, 0.3333, 0.4988], ["Te", "4a", 0, 0.167, 0.374], ["Te", "8b", 0.1669, 0.3338, 0.8723]], "relaxed_in": "r²SCAN+rVV10", "starting_structure": "a calculated one from the Open Quantum Materials Database"}, "values": {"net_doping_per_cm3": [1e+18, 1e+19, 1e+20, 1e+21], "seebeck_coefficient_microvolt_per_K": {"300 K": [-142, -46, null, null], "600 K": [-229, -91, null, null], "900 K": [-233, -132, null, null]}, "seebeck_coefficient_with_scattering_by_density_of_states_microvolt_per_K": {"300 K": [-89, -11, null, null], "600 K": [-160, -31, null, null], "900 K": [-187, -57, null, null]}, "seebeck_coefficient_by_axis_microvolt_per_K": {"a": {"300 K": [-142, -46, null, null], "600 K": [-228, -91, null, null], "900 K": [-229, -131, null, null]}, "b": {"300 K": [-142, -46, null, null], "600 K": [-228, -91, null, null], "900 K": [-230, -132, null, null]}, "c": {"300 K": [-143, -47, null, null], "600 K": [-231, -93, null, null], "900 K": [-239, -134, null, null]}}, "conductivity_over_relaxation_time_1e18_per_ohm_m_s": {"300 K": [0.42, 2.9, null, null], "600 K": [0.36, 2.7, null, null], "900 K": [0.44, 2.5, null, null]}, "conductivity_over_relaxation_time_by_axis_1e18_per_ohm_m_s": {"a": {"300 K": [0.4, 2.7, null, null], "600 K": [0.35, 2.6, null, null], "900 K": [0.42, 2.4, null, null]}, "b": {"300 K": [0.41, 2.8, null, null], "600 K": [0.35, 2.6, null, null], "900 K": [0.43, 2.4, null, null]}, "c": {"300 K": [0.45, 3.1, null, null], "600 K": [0.39, 3.0, null, null], "900 K": [0.48, 2.8, null, null]}}, "undoped_seebeck_coefficient_microvolt_per_K": {"300 K": -611, "600 K": -312, "900 K": -209}, "undoped_seebeck_coefficient_with_scattering_by_density_of_states_microvolt_per_K": {"300 K": -733, "600 K": -355, "900 K": -232}, "undoped_seebeck_coefficient_by_axis_microvolt_per_K": {"a": {"300 K": -573, "600 K": -299, "900 K": -201}, "b": {"300 K": -576, "600 K": -300, "900 K": -202}, "c": {"300 K": -682, "600 K": -334, "900 K": -224}}, "undoped_conductivity_over_relaxation_time_1e18_per_ohm_m_s": {"300 K": 0.00017, "600 K": 0.037, "900 K": 0.27}, "undoped_conductivity_over_relaxation_time_by_axis_1e18_per_ohm_m_s": {"a": {"300 K": 0.00017, "600 K": 0.036, "900 K": 0.26}, "b": {"300 K": 0.00017, "600 K": 0.036, "900 K": 0.26}, "c": {"300 K": 0.00018, "600 K": 0.039, "900 K": 0.29}}, "undoped_carriers_of_each_sign_per_cm3": {"300 K": 340000000000000.0, "600 K": 8.9e+16, "900 K": 7.7e+17}, "fermi_level_above_the_conduction_band_bottom_eV": {"300 K": [0.05, 0.23, null, null], "600 K": [0.01, 0.21, null, null], "900 K": [-0.03, 0.18, null, null]}, "conductivity_mass_in_electron_masses": {"300 K": [0.067, 0.098, null, null], "600 K": [0.078, 0.1, null, null], "900 K": [0.092, 0.11, null, null]}, "seebeck_mass_in_electron_masses": {"300 K": [0.057, 0.072, null, null], "600 K": [0.062, 0.075, null, null], "900 K": [0.07, 0.08, null, null]}, "highest_power_factor_over_relaxation_time_1e10_W_per_m_K2_s": {"300 K": 0.85, "600 K": 2.4, "900 K": 4.4}, "doping_at_that_power_factor_per_cm3": {"300 K": 1e+18, "600 K": 4e+18, "900 K": 1e+19}, "seebeck_coefficient_at_that_power_factor_microvolt_per_K": {"300 K": -137, "600 K": -130, "900 K": -121}, "gap_of_these_bands_eV": 0.44}, "ground_state": {"method": "r²SCAN+rVV10", "program": "dft", "energy_above_hull_meV_per_atom": 8, "magnetic_order": "none"}, "notes_on_the_results": {"notes": ["The undoped crystal's own electrons and holes change the coefficient by 10 μV/K or more up to 10¹⁸ per cm³ at 900 K, and the second set's often at heavier doping and lower temperature too. Those values hang on the gap, and on giving electrons and holes the same relaxation time. r²SCAN usually makes a gap too narrow. HSE06 gives these bands a gap of 0.76 eV.", "The bands have a gap of 0.44 eV, against a gap of 0.70 eV without spin–orbit coupling.", "Within 0.3 eV of their bottom, the conduction bands have minima at Γ (one valley).", "The undoped values hang on the gap, and the coefficient above all on the assumption that electrons and holes have the same relaxation time. At 300 and 600 K they hold only for a perfect crystal, since a real one's defects can outnumber so few carriers.", "A null Seebeck coefficient at one doping is where the Fermi level would lie over 0.5 eV beyond the gap, which wasn't calculated."]}, "run_times": {"this_property": ["r²SCAN single point, 2 runs (12 atoms): 16 s (3×3×3 k-mesh) and 32 s (90 k-points) on 4 vCPUs (AMD EPYC).", "r²SCAN single point with band energies (12 atoms, 60 k-points, bands at 70 k-points): 29 s on 16 vCPUs (AMD EPYC).", "r²SCAN single point with band energies (12 atoms, 60 k-points, bands at 4 k-points): 26 s on 4 vCPUs (AMD EPYC).", "r²SCAN+SOC single point with band energies, 4 runs (12 atoms, 48 k-points): from 31 s (bands at 10 k-points) to 78 s (bands at 59 k-points) on 16 vCPUs (AMD EPYC), summing to 3.0 min.", "BoltzTraP2, band interpolation and Boltzmann transport (12 atoms, 12 bands, 94 irreducible k-points): 5 s on 4 vCPUs (AMD EPYC).", "BoltzTraP2, band interpolation and search for valleys (12 atoms, 12 bands, 94 irreducible k-points): 4 s on 4 vCPUs (AMD EPYC).", "Together these used 62 vCPU-minutes."]}}